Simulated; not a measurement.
{"formula": "Nb2NiSe4S2", "space_group": "C2/m", "property": "optical response and colour of a metal", "method": {"name": "r²SCAN+rVV10", "program": "dft", "known_error": "In our tests on 21 metals, its reflectance near 633 nm missed the measured one by 4 percentage points in the median, but by 19 to 28 in copper, TiN and AuAl₂, and in an earlier test by 38 in VN."}, "notes": ["The spectrum is that of independent particles, without local fields or spin–orbit coupling. The free electrons' damping isn't calculated, but taken as 0.1 eV. The transitions between bands are smeared by 0.1 eV, and their lifetimes, which would smooth peaks and dips, are left out.", "A reflectance is a flat surface's at normal incidence, and the colour is that of its mirror reflection in daylight. They and ε are means over polarisations. The film is free-standing and has that mean ε, and the sunlight is AM1.5G. The sphere is far smaller than the wavelength, and a value for a range is a mean over photon energy.", "Local fields would change ε most for light polarised perpendicular to its layers.", "The lowest plasmon is taken as the first energy at which ε₁ rises through zero with an ε₂ under 2, or under 5 if that zero is sharp. The strongest peak of energy loss can lie far higher. Over 8 eV ε₁ often grazes zero, so the plasmon can be many eV wide, and another zero could have counted. Its energy hasn't been tested against measurement."], "structure": {"cell": {"a": 12.35, "b": 3.347, "c": 10.033, "beta": 116.37}, "sites": [["Ni", "2a", 0, 0, 0], ["Nb", "4i", 0.3268, 0, 0.7198], ["Se", "4i", 0.0036, 0, 0.7703], ["Se", "4i", 0.3411, 0, 0.4555], ["S", "4i", 0.1968, 0, 0.1141]], "relaxed_in": "r²SCAN+rVV10", "starting_structure": "a calculated one from the Open Quantum Materials Database"}, "values": {"unscreened_plasma_energy_of_free_electrons_eV": 2.21, "least_unscreened_plasma_energy_over_polarisations_eV": 0.35, "polarisation_of_plasmon_and_onset": "in the direction in which the crystal conducts best", "lowest_plasmon_eV": 9.02, "interband_onset_eV": null, "reflectance_percent": {"450 nm": 35, "550 nm": 37, "633 nm": 38, "650 nm": 38}, "permittivity_at_633_nm": {"ε1": 11, "ε2": 10}, "interband_ε2": {"0.5 eV": 11, "0.75 eV": 7.3, "1 eV": 5.1, "1.25 eV": 7.6, "1.5 eV": 5.5, "2 eV": 9.9, "3 eV": 9.0, "5 eV": 11}, "colour_CIELAB": {"L*": 67, "a*": -1, "b*": 2, "C*": 2}, "sunlight_absorbed_by_an_opaque_piece_percent": 62, "daylight_through_a_10_nm_film_percent": 38, "width_of_hyperbolic_range_eV": 0.12, "absorption_of_a_small_sphere_in_water_um2_per_um3": {"400 to 700 nm": 10, "700 to 1350 nm": 4.7}, "mean_interband_ε2_from_800_to_2500_nm": 7.2}, "ground_state": {"method": "r²SCAN+rVV10", "program": "dft", "energy_above_hull_meV_per_atom": 22, "magnetic_order": "none"}, "notes_on_the_results": {"notes": ["The free electrons' plasma energy is 2.21 eV (3.6 along b, 1.2 nearly perpendicular to the ab plane and 0.4 at 7° from a). The plasmon is given for light polarised in the direction in which the crystal conducts best. That polarisation's ε₁ first rises through zero at 1.09 eV, but with an ε₂ of 7.5 that is too damped to count as a plasmon. The lowest zero that is sharp, or has little loss, is the plasmon at 9.02 eV.", "Up to 8 eV, the mean ε₂ of the transitions between bands has local peaks of 12 at 0.6 eV, 7.9 at 1.2 eV, 10 at 2.5 eV and 12 at 4.1 eV. For light polarised in the direction in which the crystal conducts best, the ε₂ of the transitions between bands is already over 1 at 0.3 eV, the lowest energy that is looked at, so no onset is given. A clear window, in which it stays under 1 just above the plasmon, is looked for only where the plasmon lies under 5 eV.", "At 633 nm, by axis, ε is 8.1 + 9.2i along b, 11 + 16i at 47° from c and 12 + 5.3i at 21° from a. Depending on the polarisation, the reflectance runs from 33 to 45%, a contrast of 12 points.", "Between 0.5 and 5 eV, a small sphere of it in water absorbs with its most prominent peak at 1.04 eV, where its cross-section for each volume is 5.4 μm² per μm³ and ε is −1.7 + 7.5i for the polarisation that absorbs most. By 5 eV that cross-section has risen further, to 39. The sphere's plasmon needs ε₁ near −3.5 and a small ε₂.", "From 0.3 eV, the lowest energy that is looked at, to 0.42 eV the crystal is hyperbolic: ε₁ is negative for one polarisation and positive for another, and in both larger in size than ε₂. The loss matters least at 0.30 eV, where ε is −99 + 50i along b and 11 + 2.9i nearly perpendicular to the bc plane. Its upper end is set by the negative ε₁, and just beyond it ε is −34 + 35i along b."]}, "run_times": {"this_property": ["r²SCAN+rVV10 single point with independent-particle optics (9 atoms, 400 k-points, 130 bands, k·p interpolation between the k-points): 47 s on 16 vCPUs (AMD EPYC)."]}}